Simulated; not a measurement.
{"formula": "PbP7", "space_group": "P2_1/c", "property": "surface energy and band edges", "of": {"face": "(1 0 0)", "termination": "P, with P at 0.09 Å and Pb at 1.30 Å beneath it as cut"}, "method": {"name": "r²SCAN on a slab, with HSE06 for the band edges that are marked so", "program": "dft", "known_error": "In our tests on ten faces, ionisation energies were on average 0.4 eV off in HSE06 and 0.8 in r²SCAN, and up to 1.1 and 1.7 too low (MgO), and seven faces' affinities 0.3 and 0.4 eV off on average, and up to 0.9 and 1.2; the surface energy is untested."}, "notes": ["The band edges given are the crystal's own.", "Broken P–P bonds may be left dangling, and a face that rebonds can have a far lower energy and other band edges.", "The surface stress is rough: in our test on one face of a metal, it went from 0.8 to 1.9 N/m with the mesh and the thickness.", "The cut breaks 6.8 P–P (2.21 Å) and 4.6 Pb–P (2.93 Å) bonds per nm², for the two new faces together.", "The slab is bare and stoichiometric. A learned potential (PET-OMat) chose its cut and starting positions, from which r²SCAN relaxed it, with its middle held. A reconstruction may have been missed.", "The remaining notes are on the crystal's structure and ground state.", "With spin–orbit coupling a gap in r²SCAN is usually too narrow, so it needn't be nearer the real one than the gap without."], "caution": "Some of these results are doubtful; see the notes after them.", "structure": {"cell": {"a": 9.772, "b": 6.874, "c": 12.757, "beta": 122.73}, "sites": [["Pb", "4e", 0.1979, 0.0182, 0.4368], ["P", "4e", 0.0397, 0.098, 0.8213], ["P", "4e", 0.0507, 0.0857, 0.0868], ["P", "4e", 0.2648, 0.571, 0.4032], ["P", "4e", 0.2954, 0.5499, 0.6882], ["P", "4e", 0.3616, 0.0694, 0.8002], ["P", "4e", 0.4004, 0.0845, 0.0878], ["P", "4e", 0.4134, 0.1215, 0.361]], "relaxed_in": "r²SCAN", "starting_structure": "a calculated one from the Materials Project", "slab": {"atoms": 96, "thickness_A": 24.7, "surface_cell": {"a": 6.87, "b": 12.76, "gamma": 90.0}}}, "values": {"surface_energy_J_per_m2": 0.54, "ionisation_energy_eV": 5.42, "electron_affinity_eV": 4.41, "ionisation_energy_hse06_eV": 5.6, "electron_affinity_hse06_eV": 4.26, "work_function_eV": 4.68, "gap_at_face_eV": 0.0, "tensile_surface_stress_averaged_over_directions_N_per_m": 0.7, "outer_atoms_move_out_from_slab_middle_A": {"P": -0.1}}, "ground_state": {"method": "r²SCAN", "program": "dft", "energy_above_hull_meV_per_atom": 0, "magnetic_order": "none"}, "notes_on_the_results": {"notes": ["Relaxing forms new P–P bonds of 2.15 Å in place of severed ones.", "The face has states of its own at the Fermi level. Moments or a larger reconstruction could open a gap and lower the energy.", "HSE06 was run on a mesh that is coarse for a slab with no gap, so its band edges are less sure.", "The values leave out spin–orbit coupling, which takes the crystal's gap from 1.00 to 0.89 eV, and can move both band edges.", "The remaining notes are on the crystal's structure and ground state.", "Another structure of this formula, one built by analogy in space group P1, is large and not calculated here, and lies about 8 meV per atom below the crystal by learned potentials' estimate. That is too little for an estimate to count, so the energy above the hull may be too low. The estimate rests on a structure that a learned potential relaxed, and DFT didn't.", "Spin–orbit coupling narrows the gap in r²SCAN little, if at all. In our tests on such compounds of Pb, Bi or Po, that gap was typically 20 to 30% narrower than HSE06's, which may itself be too wide."]}, "run_times": {"this_property": ["The learned potential PET-OMat, first guess at the structure, which DFT may not use (32 atoms): 11 s on 4 vCPUs (Intel Xeon).", "The learned potential PET-OMat, screening and relaxations of candidate slabs, 3 runs (at most 128 atoms): from 49 s (1 face) to 7.4 min (13 faces) on 16 vCPUs, summing to 9.9 min.", "r²SCAN relaxation in a fixed cell, 7 runs (cell with vacuum): from 19 s (64 atoms, 4 k-points, 6 steps) to 78 s (32 atoms, 24 k-points, 8 steps) on 16 vCPUs, summing to 4.9 min.", "r²SCAN single point, 10 runs: from 13 s (32 atoms, 30 k-points) to 85 s (32 atoms, 320 k-points) on 16 vCPUs, summing to 6.0 min.", "r²SCAN single point with band energies, 3 runs: from 5 s (32 atoms, 24 k-points, bands at 1 k-point) to 5.7 min (96 atoms, 40 k-points, bands at 14 k-points, cell with vacuum) on 16 vCPUs, summing to 6.6 min.", "r²SCAN single point with band energies (32 atoms, 12 k-points, bands at 1 k-point): 16 s on 4 vCPUs (Intel Xeon).", "HSE06 single point with band energies (32 atoms, 18 k-points, bands at 2 k-points): 30 s on 32 vCPUs (Intel Xeon).", "HSE06 single point, 2 runs (64 atoms, cell with vacuum): 32 s (2 k-points) and 75 s (6 k-points) on 16 vCPUs (AMD EPYC).", "Together these used 8.1 vCPU-hours.", "These runs were for 3 cuts of its faces together."]}}